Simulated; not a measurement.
{"series": "Ions by the loss of PF3 from MCl(PF3), in the gas", "what_changes": "the central atom, M", "about": "These values are gathered from the members' own records, and the series may have further members that aren't given here. A pair of members is compared in the methods that have both. The methods disagree on it if two put it in opposite orders, each by more than any stated margin, and it's otherwise too close to tell if one is within that margin. Signs are counted likewise. A percentage is null where the mean size is within the margin. Agreement between methods doesn't show that they're right.", "quantities": [{"quantity": "the threshold at 0 K of dissociative attachment, with the electron on what is lost, in eV", "methods_and_checks": ["A threshold is the least energy that an electron has to bring for the parts at rest, with no barrier or resonance calculated, and a negative one means that the step gives out energy. Single points in PySCF, in a triple-zeta basis with diffuse functions (quadruple zeta for CCSD(T)), on ωB97X-D3(BJ) structures, with a shared spin–orbit shift and, unless the value is vertical, zero-point energy. A member may never have been made. Each ion has the lowest form that any start reached. Other isomers weren't searched for, and may lie lower. Thresholds of attachment aren't checked against measurements."], "members": [{"member": "e⁻ + RhCl(PF3) → RhCl + PF3⁻", "note": "The singlet of RhCl(PF3) lies too close to its triplet to be sure of its spin.", "ωB97M-V": 2.0, "PBE0-D3(BJ)": 2.11, "r²SCAN-D4": 2.32, "B2GP-PLYP-D3(BJ)": 2.26, "CCSD(T)": 2.35}, {"member": "e⁻ + IrCl(PF3) → IrCl + PF3⁻", "ωB97M-V": 2.61, "PBE0-D3(BJ)": 2.75, "r²SCAN-D4": 2.78, "B2GP-PLYP-D3(BJ)": 2.88, "CCSD(T)": 2.88}, {"member": "e⁻ + CuCl(PF3) → CuCl + PF3⁻", "note": "ωB97M-V is 0.37 eV from CCSD(T) for this value, so the main value is unsure.", "ωB97M-V": 1.81, "PBE0-D3(BJ)": 1.82, "r²SCAN-D4": 2.15, "B2GP-PLYP-D3(BJ)": 2.07, "CCSD(T)": 2.19}, {"member": "e⁻ + AuCl(PF3) → AuCl + PF3⁻", "ωB97M-V": 2.55, "PBE0-D3(BJ)": 2.61, "r²SCAN-D4": 2.82, "B2GP-PLYP-D3(BJ)": 2.81, "CCSD(T)": 2.81}], "agreement": {"margin": 0.05, "all methods": {"on_each_member's_sign": {"agree": 4, "disagree": 0}, "on_each_pair's_order": {"agree": 5, "disagree": 0, "too_close_to_tell": 1}}, "PBE0-D3(BJ) against ωB97M-V": {"on_each_member's_sign": {"agree": 4, "disagree": 0}, "on_each_pair's_order": {"agree": 6, "disagree": 0}, "mean_difference": 0.08, "mean_absolute_difference_as_percent_of_the_mean_size": 3.6, "mean_absolute_difference_in_changes_between_members_as_percent_of_their_mean_size": 14.9}, "r²SCAN-D4 against ωB97M-V": {"on_each_member's_sign": {"agree": 4, "disagree": 0}, "on_each_pair's_order": {"agree": 5, "disagree": 0, "too_close_to_tell": 1}, "mean_difference": 0.275, "mean_absolute_difference_as_percent_of_the_mean_size": 12.3, "mean_absolute_difference_in_changes_between_members_as_percent_of_their_mean_size": 19.0}, "B2GP-PLYP-D3(BJ) against ωB97M-V": {"on_each_member's_sign": {"agree": 4, "disagree": 0}, "on_each_pair's_order": {"agree": 6, "disagree": 0}, "mean_difference": 0.262, "mean_absolute_difference_as_percent_of_the_mean_size": 11.7, "mean_absolute_difference_in_changes_between_members_as_percent_of_their_mean_size": 1.0}, "CCSD(T) against ωB97M-V": {"on_each_member's_sign": {"agree": 4, "disagree": 0}, "on_each_pair's_order": {"agree": 6, "disagree": 0}, "mean_difference": 0.315, "mean_absolute_difference_as_percent_of_the_mean_size": 14.0, "mean_absolute_difference_in_changes_between_members_as_percent_of_their_mean_size": 14.9}}}, {"quantity": "the threshold at 0 K of dissociative ionisation, in eV", "methods_and_checks": ["A threshold is the least energy that an electron has to bring for the parts at rest, with no barrier or resonance calculated, and a negative one means that the step gives out energy. Single points in PySCF, in a triple-zeta basis with diffuse functions (quadruple zeta for CCSD(T)), on ωB97X-D3(BJ) structures, with a shared spin–orbit shift and, unless the value is vertical, zero-point energy. A member may never have been made. Each ion has the lowest form that any start reached. Other isomers weren't searched for, and may lie lower. The check that follows covers only the members that are marked as within it. On 16 measured thresholds of dissociative ionisation (of halomethanes, three hydrides and three carbonyls), ωB97M-V is off by a mean of 0.25 eV (2.1%), which passes the limit of 3% that was set beforehand, as do its trends."], "members": [{"member": "e⁻ + RhCl(PF3) → RhCl⁺ + PF3 + 2 e⁻", "note": "The singlet of RhCl(PF3) lies too close to its triplet to be sure of its spin.", "ωB97M-V": 10.66, "PBE0-D3(BJ)": 10.81, "r²SCAN-D4": 10.93, "B2GP-PLYP-D3(BJ)": 10.97, "CCSD(T)": 10.85}, {"member": "e⁻ + IrCl(PF3) → IrCl⁺ + PF3 + 2 e⁻", "ωB97M-V": 11.27, "PBE0-D3(BJ)": 11.51, "r²SCAN-D4": 11.66, "B2GP-PLYP-D3(BJ)": 11.63, "CCSD(T)": 11.46}, {"member": "e⁻ + CuCl(PF3) → CuCl⁺ + PF3 + 2 e⁻", "note": "ωB97M-V is 0.38 eV from CCSD(T) for this value, so the main value is unsure.", "ωB97M-V": 11.5, "PBE0-D3(BJ)": 11.56, "r²SCAN-D4": 11.81, "B2GP-PLYP-D3(BJ)": 11.85, "CCSD(T)": 11.88}, {"member": "e⁻ + AuCl(PF3) → AuCl⁺ + PF3 + 2 e⁻", "ωB97M-V": 12.47, "PBE0-D3(BJ)": 12.67, "r²SCAN-D4": 12.92, "B2GP-PLYP-D3(BJ)": 12.85, "CCSD(T)": 12.76}], "agreement": {"margin": 0.05, "all methods": {"on_each_member's_sign": {"agree": 4, "disagree": 0}, "on_each_pair's_order": {"agree": 5, "disagree": 0, "too_close_to_tell": 1}}, "PBE0-D3(BJ) against ωB97M-V": {"on_each_member's_sign": {"agree": 4, "disagree": 0}, "on_each_pair's_order": {"agree": 5, "disagree": 0, "too_close_to_tell": 1}, "mean_difference": 0.163, "mean_absolute_difference_as_percent_of_the_mean_size": 1.4, "mean_absolute_difference_in_changes_between_members_as_percent_of_their_mean_size": 10.4}, "r²SCAN-D4 against ωB97M-V": {"on_each_member's_sign": {"agree": 4, "disagree": 0}, "on_each_pair's_order": {"agree": 6, "disagree": 0}, "mean_difference": 0.355, "mean_absolute_difference_as_percent_of_the_mean_size": 3.1, "mean_absolute_difference_in_changes_between_members_as_percent_of_their_mean_size": 11.0}, "B2GP-PLYP-D3(BJ) against ωB97M-V": {"on_each_member's_sign": {"agree": 4, "disagree": 0}, "on_each_pair's_order": {"agree": 6, "disagree": 0}, "mean_difference": 0.35, "mean_absolute_difference_as_percent_of_the_mean_size": 3.1, "mean_absolute_difference_in_changes_between_members_as_percent_of_their_mean_size": 3.9}, "CCSD(T) against ωB97M-V": {"on_each_member's_sign": {"agree": 4, "disagree": 0}, "on_each_pair's_order": {"agree": 6, "disagree": 0}, "mean_difference": 0.263, "mean_absolute_difference_as_percent_of_the_mean_size": 2.3, "mean_absolute_difference_in_changes_between_members_as_percent_of_their_mean_size": 11.8}}}, {"quantity": "the threshold at 0 K of dissociative attachment, with the electron on what remains, in eV", "methods_and_checks": ["A threshold is the least energy that an electron has to bring for the parts at rest, with no barrier or resonance calculated, and a negative one means that the step gives out energy. Single points in PySCF, in a triple-zeta basis with diffuse functions (quadruple zeta for CCSD(T)), on ωB97X-D3(BJ) structures, with a shared spin–orbit shift and, unless the value is vertical, zero-point energy. A member may never have been made. Each ion has the lowest form that any start reached. Other isomers weren't searched for, and may lie lower. Thresholds of attachment aren't checked against measurements."], "members": [{"member": "e⁻ + RhCl(PF3) → RhCl⁻ + PF3", "note": "The singlet of RhCl(PF3) lies too close to its triplet to be sure of its spin. In ωB97M-V, RhCl⁻ is a mixture of spins (⟨S²⟩ is 1.00, against 0.75 for a pure doublet), and no energy is corrected for that.", "ωB97M-V": 0.12, "PBE0-D3(BJ)": 0.4, "r²SCAN-D4": 0.51, "B2GP-PLYP-D3(BJ)": 0.51, "CCSD(T)": 0.32}, {"member": "e⁻ + IrCl(PF3) → IrCl⁻ + PF3", "note": "The doublet of IrCl⁻ lies too close to its quartet to be sure of its spin.", "ωB97M-V": 0.49, "PBE0-D3(BJ)": 0.71, "r²SCAN-D4": 0.67, "B2GP-PLYP-D3(BJ)": 0.67, "CCSD(T)": 0.44}, {"member": "e⁻ + CuCl(PF3) → CuCl⁻ + PF3", "ωB97M-V": 0.17, "PBE0-D3(BJ)": 0.22, "r²SCAN-D4": 0.42, "B2GP-PLYP-D3(BJ)": 0.4, "CCSD(T)": 0.41}, {"member": "e⁻ + AuCl(PF3) → AuCl⁻ + PF3", "ωB97M-V": 0.17, "PBE0-D3(BJ)": 0.29, "r²SCAN-D4": 0.37, "B2GP-PLYP-D3(BJ)": 0.33, "CCSD(T)": 0.22}], "agreement": {"margin": 0.05, "all methods": {"on_each_member's_sign": {"agree": 4, "disagree": 0}, "on_each_pair's_order": {"agree": 2, "disagree": 2, "too_close_to_tell": 2}}, "PBE0-D3(BJ) against ωB97M-V": {"on_each_member's_sign": {"agree": 4, "disagree": 0}, "on_each_pair's_order": {"agree": 3, "disagree": 0, "too_close_to_tell": 3}, "mean_difference": 0.167, "mean_absolute_difference_as_percent_of_the_mean_size": 70.5, "mean_absolute_difference_in_changes_between_members_as_percent_of_their_mean_size": 71.2}, "r²SCAN-D4 against ωB97M-V": {"on_each_member's_sign": {"agree": 4, "disagree": 0}, "on_each_pair's_order": {"agree": 3, "disagree": 0, "too_close_to_tell": 3}, "mean_difference": 0.255, "mean_absolute_difference_as_percent_of_the_mean_size": 107.4, "mean_absolute_difference_in_changes_between_members_as_percent_of_their_mean_size": 61.3}, "B2GP-PLYP-D3(BJ) against ωB97M-V": {"on_each_member's_sign": {"agree": 4, "disagree": 0}, "on_each_pair's_order": {"agree": 3, "disagree": 0, "too_close_to_tell": 3}, "mean_difference": 0.24, "mean_absolute_difference_as_percent_of_the_mean_size": 101.1, "mean_absolute_difference_in_changes_between_members_as_percent_of_their_mean_size": 66.7}, "CCSD(T) against ωB97M-V": {"on_each_member's_sign": {"agree": 4, "disagree": 0}, "on_each_pair's_order": {"agree": 2, "disagree": 0, "too_close_to_tell": 4}, "mean_difference": 0.11, "mean_absolute_difference_as_percent_of_the_mean_size": 56.8, "mean_absolute_difference_in_changes_between_members_as_percent_of_their_mean_size": 91.9}}}]}